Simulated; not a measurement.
{"formula": "K2Te4O9", "space_group": "P2_1/c", "property": "effective masses", "method": {"name": "r²SCAN without spin–orbit coupling or phonons, as the bare bands' conductivity masses, averaged over each edge's carriers at 300 K", "program": "The DFT code and BoltzTraP2 26.3.1", "known_error": "We have no test on bands as narrow as its holes', whose masses depend strongly on the functional, and whose real carriers often hop as small polarons, while in our tests the electrons' masses of 12 semiconductors were 8% off HSE06's."}, "notes": ["A carrier's mass is the harmonic mean over directions.", "The distance to the next band is the least at one k-point, among the states within 0.1 eV of the edge.", "Spin–orbit coupling on its heavy atoms can change the masses markedly.", "Coordinates of k are in the reciprocal axes of the conventional cell.", "The remaining notes are on the crystal's structure and ground state.", "The gap in r²SCAN is typically 20 to 30% too narrow, by our tests."], "caution": "Some of these results are doubtful; see the notes after them.", "values": {"electron_mass_mₑ": 1.8, "electron_masses_by_direction_mₑ": {"along [101]": 1.1, "along b": 1.6, "at 3° from [10−1]": 8.2}, "electron_density_of_states_mass_mₑ": 2.8, "effective_density_of_conduction_states_at_300_K_per_cm3": 1.2e+20, "conduction_bottom_at": "Γ", "distance_to_the_next_conduction_band_eV": 0.0, "hole_mass_mₑ": 3.5, "hole_masses_by_direction_mₑ": {"along b": 2.0, "at 2° from c": 2.9, "at 2° from the normal to the bc plane": 34}, "hole_density_of_states_mass_mₑ": 4.2, "effective_density_of_valence_states_at_300_K_per_cm3": 2.2e+20, "valence_top_at": "zone-boundary point k = (0.5, 0, 0)", "distance_to_the_next_valence_band_eV": 0.0}, "structure": {"cell": {"a": 7.574, "b": 17.93, "c": 8.018, "beta": 106.95}, "sites": [["K", "4e", 0.1267, 0.0885, 0.1378], ["K", "4e", 0.1574, 0.7454, 0.1272], ["Te", "4e", 0.1754, 0.0913, 0.6768], ["Te", "4e", 0.3593, 0.5787, 0.3499], ["Te", "4e", 0.38, 0.2404, 0.9596], ["Te", "4e", 0.3942, 0.5834, 0.9104], ["O", "4e", 0.1299, 0.1589, 0.8363], ["O", "4e", 0.1635, 0.006, 0.8292], ["O", "4e", 0.2022, 0.2034, 0.5204], ["O", "4e", 0.2088, 0.6448, 0.4156], ["O", "4e", 0.2601, 0.5913, 0.1014], ["O", "4e", 0.3899, 0.0576, 0.4206], ["O", "4e", 0.4075, 0.6915, 0.9177], ["O", "4e", 0.4376, 0.089, 0.7633], ["O", "4e", 0.4476, 0.1744, 0.1517]], "relaxed_in": "r²SCAN", "starting_structure": "a calculated one from the Materials Project"}, "ground_state": {"method": "r²SCAN", "program": "dft", "energy_above_hull_meV_per_atom": 0, "magnetic_order": "none"}, "notes_on_the_results": {"notes": ["A check of the slopes at some points suggests that the interpolation makes the holes about 8% too heavy."]}, "run_times": {"this_property": ["r²SCAN single point with band energies, 7 runs (60 atoms, 12 k-points): from 38 s (bands at 2 k-points) to 3.5 min (bands at 320 k-points) on 16 vCPUs, summing to 17 min.", "BoltzTraP2, band interpolation and Boltzmann transport (60 atoms, 12 bands, 628 irreducible k-points): 11 s on 4 vCPUs (AMD EPYC).", "Together these used 4.4 vCPU-hours."]}}